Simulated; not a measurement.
{"material": "amorphous Hf₄₂Nb₃₅La₁₈Si₅ oxide", "nominal_atomic_percent": {"Hf": 13.61, "La": 5.83, "Nb": 11.35, "O": 67.59, "Si": 1.62}, "how_its_cells_were_made": "The learned potential PET-MAD-S 1.6 cooled 6 melts of about 101 atoms (starting temperature 4300 to 4500 K) at 94 to 99 K/ps, with its pressure corrected to DFT's, to 45% of their starting temperature, and then to 300 K in a few ps. VASP, in r²SCAN+rVV10 without spin, then relaxed each glass's atoms and volume at 0 K. Springs kept the hot anions from pairing. So fast a quench leaves more disorder than a real glass has, and the composition may really crystallise or unmix.", "cell": "Number 5 of 6. One cell's values scatter about the glass's.", "atoms_in_the_cell": {"Hf": 14, "La": 5, "Nb": 11, "O": 67, "Si": 2}, "structure": {"method": "A learned potential's quench, last relaxed in r²SCAN+rVV10 by our DFT code.", "cubic_cell_side_angstrom": 11.053, "positions_angstrom": {"Hf": [[2.04, 10.01, 9.07], [10.5, 4.69, 9.87], [3.71, 3.08, 10.62], [0.1, 7.54, 0.63], [0.7, 2.47, 1.87], [7.43, 7.9, 6.99], [6.57, 4.94, 9.03], [6.85, 6.06, 4.42], [3.65, 0.41, 1.63], [0.23, 3.14, 4.9], [8.66, 2.77, 7.59], [5.38, 9.57, 8.9], [10.16, 5.88, 6.52], [6.51, 1.07, 10.46]], "La": [[1.75, 6.8, 4.29], [4.08, 3.04, 4.07], [2.4, 6.39, 8.82], [4.41, 10.2, 5.27], [7.27, 7.79, 0.05]], "Nb": [[2.96, 5.4, 1.48], [1.06, 9.4, 6.14], [9.55, 9.11, 8.76], [1.3, 2.39, 8.38], [9.66, 5.15, 2.21], [3.45, 8.72, 0.55], [0.25, 10.47, 2.67], [6.32, 4.73, 1.73], [5.04, 2.3, 7.59], [9.65, 1.37, 10.64], [7.57, 9.59, 3.61]], "O": [[4.62, 5.27, 8.25], [5.81, 9.21, 6.98], [8.01, 4.03, 1.61], [6.29, 10.17, 10.64], [1.89, 10.36, 1.83], [2.35, 10.52, 7.06], [9.69, 3.79, 6.21], [3.39, 2.35, 8.6], [4.53, 3.93, 1.48], [0.02, 6.46, 2.38], [1.33, 0.82, 9.34], [9.87, 10.89, 9.51], [1.62, 3.73, 9.65], [7.66, 9.06, 1.91], [2.48, 1.98, 0.9], [8.78, 9.59, 6.65], [8.08, 1.8, 9.33], [1.49, 4.39, 1.44], [4.98, 1.54, 0.61], [6.24, 10.74, 3.81], [6.48, 5.45, 10.94], [0.46, 9.09, 8.14], [9.52, 5.93, 0.39], [10.43, 2.61, 8.78], [0.17, 1.21, 3.47], [2.68, 8.68, 5.32], [2.83, 5.99, 6.5], [9.13, 10.56, 4.23], [3.46, 5.41, 3.29], [0.37, 5.13, 5.05], [3.53, 5.12, 10.69], [8.17, 1.06, 0.64], [10.86, 0.78, 0.98], [5.48, 0.56, 8.6], [8.65, 1.19, 6.35], [6.71, 6.85, 8.56], [1.81, 3.09, 3.67], [10.41, 3.17, 0.26], [4.9, 1.31, 6.09], [9.36, 7.42, 7.81], [0.19, 5.31, 8.07], [3.76, 0.84, 3.5], [6.69, 3.35, 7.43], [6.35, 6.49, 2.34], [0.77, 6.1, 10.45], [8.61, 4.58, 8.89], [7.62, 9.11, 8.87], [3.48, 10.41, 10.62], [10.93, 10.97, 6.13], [7.01, 8.15, 4.74], [5.58, 3.05, 9.73], [1.31, 2.57, 6.53], [10.35, 3.59, 3.0], [0.64, 9.43, 4.17], [5.4, 6.16, 5.81], [8.7, 5.94, 3.51], [4.26, 3.75, 6.29], [3.55, 8.72, 8.59], [4.31, 9.48, 1.99], [4.81, 7.87, 10.73], [2.41, 7.27, 1.52], [9.69, 8.27, 10.4], [6.22, 4.28, 3.68], [0.3, 7.59, 6.04], [10.43, 9.13, 1.74], [1.6, 8.62, 10.6], [8.11, 6.15, 6.03]], "Si": [[9.34, 10.89, 5.85], [4.29, 5.35, 6.66]]}}, "density": {"method": "The volume that VASP's r²SCAN+rVV10 gave after the learned potential's quench.", "known_error": "It was 4% from the measured density (root mean square) in 45 oxide glasses and dense films.", "g_per_cm3": 6.57}, "thermal_conductivity": {"method": "Calculated by the harmonic theory of Allen and Feldman, in r²SCAN+rVV10 without spin, by our plane-wave PAW DFT code. That relaxed the cell's atoms again at its volume, to 0.003 eV/Å, and found its force constants by perturbation theory, at 500 eV and Γ. They were interpolated to 4×4×4 wavevectors, with the long-ranged forces of the Born charges. A mode's diffusivity sums its couplings to the others by the heat flux, and we gave that sum's delta function a Gaussian's standard deviation of 1.1 meV, which is four spacings of the lower half of the modes. The modes have Bose–Einstein statistics, and the structure is frozen at every temperature. Anharmonicity, the long free paths of sound waves, any electrons' heat and a film's interfaces are left out.", "known_error": "It usually reads low, and it failed its check on films. For about 55 bulk oxide glasses at room temperature, it gave a median 0.8 of the measured value, and 0.65 to 1.1 for eight in ten. About a quarter of those were measured as diffusivities, which we multiplied by our own heat capacities. For 19 oxide and nitride films the median was 0.8 too, but that range was 0.5 to 1.6, and it predicted the changes between one laboratory's films no better than assuming none. In–Zn and In–Ga–Zn oxides read 0.45 to 0.75, and no oxide of Hf or Zr could be checked. Other temperatures are nearly unchecked, and the cold values can be much lower still, as Si₃N₄'s was at 100 K.", "cautions": ["Some of these results are doubtful; see the notes after them."], "at_300_k_w_per_m_k": 0.765, "along_x_y_and_z_at_300_k_w_per_m_k": [0.765, 0.738, 0.793], "by_temperature_w_per_m_k": {"100 K": 0.404, "150 K": 0.54, "200 K": 0.639, "250 K": 0.712, "300 K": 0.765, "400 K": 0.833, "500 K": 0.872, "600 K": 0.896}, "notes_on_the_results": {"cautions": ["In this cell, some interpolated modes away from Γ are imaginary, and are left out."]}}, "dielectric_response": {"method": "Perturbation theory in r²SCAN+rVV10 by our DFT code, on a shifted 2×2×2 mesh, with the ions' part from the harmonic modes at Γ. One soft mode can dominate that part in a cell.", "known_error": "These weren't themselves checked against measurements. In 356 oxide cells both constants were a median 2% above those of a method in VASP, whose static constant erred by about 25% against measured oxides. That one was 1.6 to 1.8 times too high for five of nine films with much La or Zr, and only 0.4 to 0.6 of the four highest measured constants, those of Nb₂O₅, SrTa₂O₆, LaLuO₃ and a bismuth borate.", "electronic_dielectric_constant": 4.24, "static_dielectric_constant": 23.2, "mean_born_charges_e": {"Hf": 5.13, "La": 4.41, "Nb": 5.58, "O": -2.43, "Si": 3.57}}, "run_times": ["r²SCAN+rVV10 relaxation, perturbation theory with a field and Allen–Feldman sums in our DFT code (99 atoms): 719 s on 16 vCPUs (AMD EPYC)."]}